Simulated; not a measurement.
{"material": "amorphous SiO₂/largely crystalline HfO₂ with an oxide layer of 50% Gd and 50% Sc, at 3.6×10¹⁴ cations/cm²", "family": "thinner and thicker dipole layers between amorphous silica and largely crystalline hafnia", "design": {"dopant": "Gd", "codopant": "Sc", "share": 50, "cations": 4}, "added_cations_1e14_per_cm2": {"Gd": 1.81, "Sc": 1.81}, "method": "Learned potentials made this structure. NEP89 quenched the two films, and PET-MAD relaxed them, and then, with every mass set to 25 u, melted the middle of the stack at 5000 K, held it at 3200 K for 4.5 ps, cooled it to 1400 K in 9 ps and then to 100 K, and relaxed it. r²SCAN in VASP at 420 eV (PAW, Γ point, dipole correction) then relaxed it for up to 12 steps, towards 0.12 eV/Å. Atoms tagged 0 stayed where the potentials put them, and those tagged 2 moved as one body. A threshold shift is the vacuum step of a blank, which is the same stack with a layer of HfO₂, less this stack's. The learned potential is poor for open 4f shells, so it melted Y in place of Gd, and only the DFT relaxation tells the two apart. There Gd is trivalent, with its 4f electrons held in the core, so their levels are left out of the gap. Our DFT code has no PAW file of Eu, Gd or Yb with 4f in the core, so VASP calculated these cells. The undoped ones are our DFT code's. The blank's layer has as many cations as this one. What HSE06 adds to the blank is taken from a blank with eight. No cell was tested for whether bonds still join the silica to the hafnia.", "check_against_measurements": "At this dose the method failed its check. With La, Al and Y, mean shifts from the blank were 0.165 V off, where predicting no shift gives 0.166, though the three came out in the measured order. From the stack with no layer, which wasn't the check's zero, they were 0.05 V off. The measured values were interpolated or scaled from other doses, and the other elements and quantities are unchecked at this one. Measured with Gd alone, in other stacks: about −0.35 V from a cap of unknown dose, though +0.11 V without the gate's silicon overlayer (Caraveo-Frescas et al., Applied Physics Letters, 2012). Measured with Sc alone, in other stacks: −0.05 V for a whole film of its oxide, with fixed charge taken out (Adachi et al., ECS Transactions 11(4), 157, 2007).", "limits": "There is no silicon channel, gate metal or fixed charge, and the layer was put at the interface by hand. The potentials have no explicit long-range electrostatics. PET-MAD's energies favour large dipoles more than r²SCAN's do, so it probably exaggerates differences between layers. The slab's free faces can set its gap. The melt's height is fixed by an assumed volume for each oxide, which the added thickness mostly repeats.", "note": "This is one small glass. Its step scatters from glass to glass by 0.6 to 1.2 V, depending on the layer, so only the mean of many is a prediction. A state's shares are of its weight inside VASP's PAW spheres, and another division would give other shares.", "zero_of_the_shifts": "The blank only adds HfO₂ to HfO₂, which should shift nothing, yet its vacuum step lies 0.21 ± 0.05 V from that of the stack with no layer, for an unknown cause. So the zero of these shifts is unsure by about that much, and those from the blank were mostly more negative than the measured ones. This layer's mean shift is negative from the blank and positive from the stack with no layer, so the calculation doesn't show which way it moves a threshold.", "threshold_shift_of_all_cells_V": {"mean": -0.132, "standard_error": 0.083, "cells": 128, "mean_from_the_stack_with_no_layer": 0.081}, "r2SCAN": {"vacuum_step_hafnia_less_silica_eV": -1.777, "slab_gap_eV": 4.019, "highest_filled_state_shares": {"O": 0.92, "Si": 0.0, "Hf": 0.03, "Sc": 0.01, "Gd": 0.04}, "lowest_empty_state_shares": {"O": 0.15, "Si": 0.0, "Hf": 0.85, "Sc": 0.0, "Gd": 0.0}, "threshold_shift_V": 0.505, "largest_force_left_eV_per_angstrom": 0.229, "dopants": {"Gd": {"effective_coordination_number": 3.83, "oxygen_bond_angstrom": 2.267, "share_of_its_oxygens_on_Si": 0.88, "share_of_its_oxygens_on_Hf": 0.25}, "Sc": {"effective_coordination_number": 4.23, "oxygen_bond_angstrom": 2.019, "share_of_its_oxygens_on_Si": 0.5, "share_of_its_oxygens_on_Hf": 0.5}}, "Si_O_Si_bridges": 42, "oxygens_on_one_Si": 12, "O_O_bonds": 0}, "structure_from_the_learned_potentials": {"cell_angstrom": [10.5, 10.5, 28.0], "elements": "O Si O O O Si Si Si Si O O Si O O O O Si O O O O O O Si O Si O O O O O Si O O O O Si O O Si O O Si O Si Si O O O Si Si Si Si O Si Si O Si O O O Si Si O O O O O O O O O O Hf O O O Hf Hf Hf O O O Hf O O O O Hf Hf Hf Hf O Hf Hf O O O O O Hf Hf O O O Hf Hf Hf O O O O O O O Hf O O O O O O O Hf O O Hf Hf Hf O O Hf O O O O Hf O O O O O O Hf Sc Gd O Sc Gd O O O O O", "tags": "1001110111111100000110001101011101111010101110000101000111010000011100012222111221212111111121221122212122212222111211122112121221112211221122121111111111", "positions_angstrom": [[4.619, 10.094, 12.598], [4.524, 10.298, 5.891], [1.972, 4.996, 6.437], [2.994, 10.393, 9.692], [2.26, 6.072, 10.646], [0.181, 3.859, 15.4], [3.104, 3.962, 7.007], [9.806, 7.687, 12.062], [5.373, 0.111, 11.292], [1.417, 0.227, 11.647], [8.715, 7.077, 13.007], [10.408, 0.294, 12.356], [3.348, 2.122, 13.158], [7.619, 2.528, 10.072], [4.598, 0.019, 7.529], [3.506, 0.895, 5.228], [0.924, 6.164, 6.902], [7.426, 4.479, 6.284], [9.435, 8.549, 8.601], [0.77, 7.226, 12.639], [6.94, 0.426, 11.602], [1.912, 10.171, 6.833], [0.801, 6.593, 8.472], [9.848, 1.529, 6.235], [9.761, 9.328, 12.135], [5.846, 5.133, 11.751], [3.828, 8.836, 5.667], [9.381, 1.448, 11.879], [4.62, 3.964, 6.34], [9.309, 3.021, 15.322], [4.749, 5.629, 10.63], [10.496, 7.651, 9.356], [3.237, 8.404, 8.186], [4.743, 1.565, 10.889], [6.202, 6.043, 13.03], [3.108, 6.223, 13.209], [2.07, 9.572, 10.696], [7.57, 10.186, 7.484], [5.299, 3.707, 12.307], [2.565, 8.672, 6.711], [0.452, 0.631, 13.828], [9.697, 3.078, 6.642], [4.087, 2.702, 11.854], [0.989, 8.788, 9.872], [6.249, 6.053, 14.677], [2.15, 1.126, 6.111], [9.974, 0.565, 7.548], [9.91, 5.659, 6.518], [6.497, 2.114, 6.871], [3.35, 4.962, 10.092], [7.138, 0.727, 6.301], [8.122, 1.217, 10.861], [8.919, 4.444, 6.99], [8.658, 4.427, 8.609], [4.135, 9.626, 8.814], [7.374, 4.041, 9.527], [5.32, 9.587, 9.94], [2.274, 6.926, 12.057], [6.092, 4.233, 8.486], [2.76, 8.487, 11.705], [2.488, 2.455, 7.007], [8.942, 10.105, 8.367], [6.124, 3.7, 6.943], [1.508, 7.546, 6.228], [8.492, 1.073, 5.456], [7.188, 4.954, 10.833], [8.767, 0.198, 9.809], [9.706, 7.02, 10.591], [3.309, 4.565, 8.472], [6.03, 0.002, 5.355], [0.724, 1.404, 5.378], [3.088, 3.581, 10.9], [3.594, 2.728, 20.954], [5.344, 3.845, 21.235], [0.098, 5.255, 20.754], [5.338, 5.216, 22.704], [3.306, 6.731, 16.785], [7.041, 0.132, 18.621], [7.089, 5.314, 18.69], [7.097, 1.262, 22.345], [7.095, 0.005, 20.763], [8.815, 1.348, 18.783], [1.843, 10.466, 22.717], [5.35, 2.779, 17.462], [7.092, 7.979, 20.946], [7.033, 9.069, 17.199], [5.327, 9.368, 19.103], [1.746, 9.242, 15.406], [1.868, 8.182, 17.258], [3.647, 0.177, 18.652], [0.092, 5.542, 18.59], [1.946, 2.729, 17.427], [3.583, 5.256, 20.754], [8.713, 2.747, 17.271], [8.848, 3.844, 21.238], [8.841, 5.218, 22.705], [1.954, 9.337, 19.047], [5.368, 1.402, 18.921], [8.85, 10.466, 22.715], [5.345, 10.466, 22.718], [5.342, 9.096, 21.245], [3.524, 5.517, 18.57], [3.591, 0.004, 20.761], [3.69, 9.331, 17.106], [0.097, 2.729, 20.956], [3.588, 6.507, 22.339], [1.845, 3.846, 21.242], [0.113, 0.357, 18.752], [0.096, 0.006, 20.757], [0.091, 7.98, 20.949], [5.348, 2.409, 22.765], [1.837, 7.659, 22.769], [8.882, 4.076, 19.06], [5.291, 4.091, 19.096], [3.649, 1.586, 17.042], [3.596, 1.259, 22.345], [7.072, 3.995, 17.218], [8.656, 6.574, 18.556], [5.457, 6.54, 18.341], [1.847, 2.408, 22.772], [5.342, 7.656, 22.767], [1.824, 6.639, 18.835], [0.373, 5.238, 14.645], [7.09, 6.509, 22.334], [0.107, 4.117, 17.115], [7.087, 5.255, 20.75], [5.225, 8.07, 17.034], [8.843, 9.097, 21.241], [0.097, 1.258, 22.345], [3.577, 4.083, 17.146], [5.288, 4.836, 15.18], [8.912, 8.216, 17.366], [7.099, 2.73, 20.951], [8.838, 7.659, 22.766], [0.079, 9.394, 17.42], [1.833, 4.11, 19.039], [1.84, 9.097, 21.242], [3.59, 7.98, 20.955], [9.235, 8.671, 15.411], [1.895, 1.372, 18.946], [1.841, 5.217, 22.716], [8.846, 2.409, 22.772], [8.781, 9.357, 19.116], [0.091, 6.511, 22.339], [9.459, 6.707, 14.713], [2.863, 0.101, 13.641], [1.681, 3.19, 15.39], [0.044, 10.2, 15.502], [3.179, 5.067, 14.968], [7.009, 1.516, 16.993], [0.102, 6.905, 16.981], [7.729, 6.061, 15.399], [5.565, 7.452, 15.231], [0.2, 1.459, 16.987]]}, "structure_after_r2SCAN": {"cell_angstrom": [10.5, 10.5, 28.0], "elements": "O Si O O O Si Si Si Si O O Si O O O O Si O O O O O O Si O Si O O O O O Si O O O O Si O O Si O O Si O Si Si O O O Si Si Si Si O Si Si O Si O O O Si Si O O O O O O O O O O Hf O O O Hf Hf Hf O O O Hf O O O O Hf Hf Hf Hf O Hf Hf O O O O O Hf Hf O O O Hf Hf Hf O O O O O O O Hf O O O O O O O Hf O O Hf Hf Hf O O Hf O O O O Hf O O O O O O Hf Sc Gd O Sc Gd O O O O O", "tags": "1001110111111100000110001101011101111010101110000101000111010000011100012222111221212111111121221122212122212222111211122112121221112211221122121111111111", "positions_angstrom": [[4.438, 10.168, 12.615], [4.524, 10.298, 5.891], [1.972, 4.996, 6.437], [2.978, 10.289, 9.78], [2.166, 5.972, 10.645], [-0.087, 3.267, 15.343], [3.104, 3.962, 7.007], [9.727, 7.494, 12.068], [5.301, 0.081, 11.313], [1.403, 0.07, 11.778], [8.642, 6.793, 12.959], [10.345, 0.093, 12.418], [3.361, 2.307, 13.214], [7.631, 2.56, 10.172], [4.598, 0.019, 7.529], [3.506, 0.895, 5.228], [0.924, 6.164, 6.902], [7.426, 4.479, 6.284], [9.435, 8.549, 8.601], [0.685, 7.038, 12.659], [6.867, 0.419, 11.63], [1.912, 10.171, 6.833], [0.801, 6.593, 8.472], [9.848, 1.529, 6.235], [9.671, 9.142, 12.182], [5.823, 5.141, 11.7], [3.828, 8.836, 5.667], [9.358, 1.29, 11.944], [4.62, 3.964, 6.34], [9.012, 2.465, 15.327], [4.684, 5.63, 10.626], [10.473, 7.625, 9.37], [3.237, 8.404, 8.186], [4.666, 1.521, 10.877], [6.072, 5.987, 13.038], [2.959, 5.896, 13.208], [2.097, 9.428, 10.801], [7.57, 10.186, 7.484], [5.365, 3.654, 12.186], [2.565, 8.672, 6.711], [0.347, 0.332, 13.929], [9.697, 3.078, 6.642], [4.102, 2.714, 11.801], [0.957, 8.724, 9.975], [6.031, 5.81, 14.673], [2.15, 1.126, 6.111], [9.974, 0.565, 7.548], [9.91, 5.659, 6.518], [6.497, 2.114, 6.871], [3.301, 4.941, 10.074], [7.138, 0.727, 6.301], [8.088, 1.188, 10.902], [8.919, 4.444, 6.99], [8.658, 4.427, 8.609], [4.135, 9.626, 8.814], [7.379, 4.049, 9.534], [5.306, 9.567, 9.965], [2.198, 6.748, 12.101], [6.092, 4.233, 8.486], [2.752, 8.286, 11.767], [2.488, 2.455, 7.007], [8.942, 10.105, 8.367], [6.124, 3.7, 6.943], [1.508, 7.546, 6.228], [8.492, 1.073, 5.456], [7.171, 5.031, 10.791], [8.711, 0.203, 9.806], [9.651, 6.934, 10.554], [3.309, 4.565, 8.472], [6.03, 0.002, 5.355], [0.724, 1.404, 5.378], [3.072, 3.546, 10.873], [3.293, 2.123, 20.908], [5.043, 3.239, 21.189], [-0.204, 4.649, 20.707], [5.036, 4.61, 22.658], [3.096, 6.254, 16.895], [6.762, -0.464, 18.601], [6.796, 4.73, 18.652], [6.796, 0.656, 22.298], [6.794, -0.6, 20.716], [8.518, 0.745, 18.756], [1.542, 9.86, 22.67], [5.063, 2.182, 17.471], [6.79, 7.373, 20.899], [6.741, 8.509, 17.224], [5.012, 8.761, 19.078], [1.42, 8.652, 15.448], [1.565, 7.628, 17.217], [3.334, -0.387, 18.628], [-0.207, 4.976, 18.527], [1.655, 2.175, 17.403], [3.281, 4.65, 20.707], [8.406, 2.159, 17.256], [8.546, 3.238, 21.192], [8.54, 4.613, 22.659], [1.636, 8.758, 19.025], [5.052, 0.791, 18.894], [8.548, 9.86, 22.668], [5.043, 9.861, 22.672], [5.04, 8.491, 21.199], [3.23, 4.941, 18.519], [3.29, -0.601, 20.715], [3.371, 8.818, 17.102], [-0.205, 2.123, 20.91], [3.286, 5.901, 22.292], [1.544, 3.24, 21.195], [-0.181, -0.228, 18.724], [-0.205, -0.599, 20.711], [-0.211, 7.375, 20.902], [5.047, 1.803, 22.718], [1.536, 7.054, 22.722], [8.596, 3.468, 18.998], [5.001, 3.48, 19.072], [3.362, 1.025, 16.962], [3.294, 0.654, 22.298], [6.756, 3.421, 17.173], [8.371, 5.969, 18.484], [5.19, 5.942, 18.366], [1.546, 1.803, 22.726], [5.041, 7.051, 22.72], [1.492, 6.03, 18.793], [0.116, 4.62, 14.536], [6.788, 5.904, 22.288], [-0.095, 3.578, 17.042], [6.786, 4.649, 20.703], [4.88, 7.534, 17.124], [8.541, 8.491, 21.195], [-0.205, 0.652, 22.299], [3.309, 3.531, 17.068], [5.102, 4.531, 15.045], [8.592, 7.638, 17.295], [6.797, 2.124, 20.905], [8.536, 7.053, 22.719], [-0.25, 8.832, 17.4], [1.556, 3.514, 19.004], [1.539, 8.491, 21.196], [3.289, 7.374, 20.908], [8.961, 8.18, 15.383], [1.618, 0.796, 18.889], [1.54, 4.611, 22.669], [8.544, 1.804, 22.725], [8.486, 8.747, 19.092], [-0.211, 5.905, 22.292], [9.314, 6.23, 14.661], [2.739, 0.252, 13.804], [1.394, 2.514, 15.326], [-0.221, 9.666, 15.483], [3.018, 4.311, 14.647], [6.719, 0.943, 17.009], [-0.194, 6.343, 16.9], [7.52, 5.76, 15.412], [5.317, 7.14, 15.294], [-0.105, 0.922, 17.002]]}, "run_times": ["melt and quench of 2 cells with the learned potential PET-MAD, 64 runs (154 atoms): 2,725 to 5,747 s each on 4 vCPUs (AMD EPYC, Intel Xeon).", "r²SCAN relaxation in VASP, 128 runs (154 atoms): 889 to 4,118 s each on 16 vCPUs (AMD EPYC, Intel Xeon).", "HSE06 single point in VASP, 4 runs (154 atoms): 1,072 to 1,148 s each on 16 vCPUs (AMD EPYC, Intel Xeon)."]}